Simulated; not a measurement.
{"formula": "Sc6Ni2Au", "space_group": "Immm", "property": "relaxed structure and formation energy", "method": {"name": "r²SCAN", "program": "our DFT code", "known_error": "On alloys and other crystals with few anions or none in our tests, it missed measured formation enthalpies by 0.05 eV per atom and volumes by 1.5% on average. Its competing phases and elements may have used any of our builds. Put on one zero, their energies agreed within 0.13 meV per atom in nine of ten, but about one magnetic run in fifty ended in another state."}, "notes": ["A learned potential took the relaxation's first steps, and DFT finished it. No distortion of lower symmetry was looked for, except any that an order of spins or orbitals brings, so the crystal may be unstable against one.", "The values with spin–orbit coupling rest on a further run, with no atom moved. All the others leave it out. In our tests on six compounds, our DFT code and VASP differed by 0.01 eV per atom on average in the coupling's effect on the formation energy.", "The hull is built from a list of measured and predicted phases of these elements, in the same method. Most of those were relaxed by a learned potential and then loosely by DFT, which in a few left the potential's cell as it was.", "In our tests the cohesive energies of 22 transition metals missed by 0.4 eV per atom on average, and a compound carries its elements' errors in proportion.", "The states at the Fermi level are averaged over about 0.1 eV.", "A label such as Sc1 counts that element's sites, in the structure's order.", "The formation energy is relative to hcp Sc (ferromagnetic in r²SCAN, unlike the real metal; the moments lower that metal by about 40 meV per Sc atom), ferromagnetic fcc Ni and fcc Au.", "Our list of phases has no other structure of this formula, so none was compared."], "structure": {"cell": {"a": 8.72, "b": 8.809, "c": 9.141}, "sites": [["Sc", "8l", 0, 0.3001, 0.2391], ["Sc", "8m", 0.2031, 0, 0.1716], ["Sc", "8n", 0.2834, 0.3154, 0], ["Ni", "4g", 0, 0.1472, 0], ["Ni", "4i", 0, 0, 0.3734], ["Au", "2b", 0, 0.5, 0.5], ["Au", "2d", 0.5, 0, 0.5]], "relaxed_in": "r²SCAN", "before_relaxation": {"source": "a calculated one from the Alexandria database", "space_group": "Immm", "cell": {"a": 8.742, "b": 8.816, "c": 9.24}, "sites": [["Sc", "8l", 0, 0.3003, 0.2396], ["Sc", "8m", 0.2036, 0, 0.1728], ["Sc", "8n", 0.2844, 0.3153, 0], ["Ni", "4g", 0, 0.1477, 0], ["Ni", "4i", 0, 0, 0.3718], ["Au", "2b", 0, 0.5, 0.5], ["Au", "2d", 0.5, 0, 0.5]]}}, "values": {"formation_energy_eV_per_atom": -0.441, "energy_above_hull_meV_per_atom": 22, "cohesive_energy_eV_per_atom": 4.54, "band_gap_eV": 0.0, "states_at_fermi_level_per_eV_per_atom": 1.03, "unenhanced_sommerfeld_coefficient_mJ_per_K2_per_mol_of_atoms": 2.43, "density_g_per_cm3": 5.53, "volume_Å3_per_atom": 19.51, "magnetic_order": "none", "formation_energy_with_spin_orbit_eV_per_atom": -0.454, "band_gap_with_spin_orbit_eV": 0.0, "states_at_fermi_level_with_spin_orbit_per_eV_per_atom": 1.02, "dimensions_of_bonding": 3, "is_polar": false, "nearest_neighbours_Å": {"Ni–Ni": 2.31, "Sc–Ni": 2.56, "Sc–Au": 2.81}, "neighbours": {"Sc1": "2 Ni at 2.57 and 2.91 Å, 2 Au at 2.81 and 2.96 Å and 9 Sc at 3.21 to 3.52 Å", "Sc2": "3 Ni (1 at 2.56 and 2 at 2.70 Å), 1 Au at 3.03 Å and 9 Sc at 3.14 to 3.42 Å", "Sc3": "3 Ni (2 at 2.75 and 1 at 2.88 Å), 2 Au at 2.96 and 3.36 Å and 9 Sc at 3.21 to 3.42 Å", "Ni1": "8 Sc (2 at 2.57, 4 at 2.70 and 2 at 2.88 Å), 1 Ni at 2.59 Å and 1 Au at 3.11 Å", "Ni2": "1 Ni at 2.31 Å and 8 Sc (2 at 2.56, 4 at 2.75 and 2 at 2.91 Å)", "Au1": "12 Sc (4 at 2.96, 4 at 3.03 and 4 at 3.36 Å) [icosahedron]", "Au2": "8 Sc (4 at 2.81 and 4 at 2.96 Å) and 2 Ni at 3.11 Å"}, "lowest_mixture_of_other_formulas": [{"formula": "Sc2Ni", "space_group": "Pnma", "share_of_atoms": 0.667, "formation_energy_eV_per_atom": -0.337, "structure_is_by_analogy": true}, {"formula": "Sc2Au", "space_group": "Pnma", "share_of_atoms": 0.333, "formation_energy_eV_per_atom": -0.715, "structure_is_from": "the Materials Project"}], "energy_above_that_mixture_meV_per_atom": 22}, "notes_on_the_results": {"notes": ["No lower state came from starting with parallel or opposed spins."]}, "run_times": {"relaxation_and_ground_state": ["The learned potential PET-OMat, first guess at the structure, which DFT may not use (18 atoms): 9 s on 4 vCPUs (AMD EPYC).", "Our DFT code, r²SCAN single point, 2 runs (18 atoms): 12 s (96 k-points, light settings) and 29 s (3×3×3 k-mesh, spin-polarised) on 4 vCPUs (AMD EPYC).", "Our DFT code, r²SCAN single point, 18 runs (18 atoms): from 10 s to 64 s (both of those: 96 k-points, spin-polarised, light settings) on 16 vCPUs, summing to 7.3 min.", "Our DFT code, r²SCAN relaxation (18 atoms, 108 k-points, 8 steps): 43 s on 16 vCPUs (Intel Xeon).", "Our DFT code, r²SCAN single point with band energies (18 atoms, 5×5×5 k-mesh, bands at 153 k-points): 24 s on 16 vCPUs (AMD EPYC).", "Our DFT code, r²SCAN single point with density of states (18 atoms, 4×4×4 k-mesh, 8×8×8 k-mesh for the density of states): 24 s on 16 vCPUs (Intel Xeon).", "Our DFT code, r²SCAN+SOC single point with density of states (18 atoms, 4×4×4 k-mesh, 8×8×8 k-mesh for the density of states): 70 s on 16 vCPUs (Intel Xeon).", "Together these used 2.7 vCPU-hours."]}}